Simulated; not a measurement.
{"formula": "Cs2Pa3NpO12", "space_group": "R-3m", "property": "orbital make-up of the electronic states", "method": {"name": "r²SCAN, with Löwdin's projections of the states", "program": "our DFT code", "known_error": "In our tests on 61 crystals, our DFT code and VASP agreed within 0.05 eV on a centre and 1 point on a share nine times in ten, but another choice of orbitals often changes a share by 10 to 60% of itself, and typically moves a centre by 0.1 eV, or by 0.3 for an early metal's d and 0.7 for a metal's p."}, "notes": ["Our DFT code projects the states on free atoms' orbitals, made orthogonal by Löwdin's method, and our own script averages over energy, so counts and shares are approximate.", "A shell's centre is the mean energy of the middle 80% of its filled states, over all its element's atoms, and its marks are the means around their 10% and 90% points. Its count includes its share of the bonds, so a formally empty shell has one too.", "What a shell has below the lowest energy that is counted, as in the 2s bands of N, O and F, is left out, so its count can be short.", "Energies are from the valence-band top, and states are counted down to −12 eV, or −17 for Cs 5p. A shell may have gaps between its marks, so its centre is a mean and needn't be a level. Weight in a distant band can pull a mark far out, and the centre too.", "In reality the 5f states of Pa and Np are much changed by spin–orbit coupling and by correlation, which are left out, so their figures are only a rough guide.", "The shares of the highest filled and the lowest empty state are means over any states that are degenerate with them. Those within 0.3 eV can differ, since a flatter band nearby can outweigh that state.", "The rest of the states lies in shells that aren't named, such as most elements' outer s, or in no orbital, as between the atoms. Most metals' empty p shells aren't projected on, so their neighbours' counts and shares take in part of that weight.", "The empty d shell of Cs isn't projected on, so the other atoms' shares take in part of that weight.", "The d shells of Pa and Np are wide enough to take in part of the neighbours' states, so their weight in the filled states can be too high.", "These states are calculated without spin–orbit coupling, which would split Cs 5p.", "The remaining notes are on the crystal's structure and ground state.", "Few compounds of Pa have been made, so a missing competing phase is likelier than usual.", "The ground state's two gaps alone don't show whether spin–orbit coupling has inverted the bands.", "Where empty 5f levels set the gap, that in r²SCAN can be far narrower than a hybrid functional's, and we haven't tested it against measurement.", "With spin–orbit coupling a gap in r²SCAN is usually too narrow, unless the bands are inverted, so it needn't be nearer the real one than the gap without."], "structure": {"cell": {"a": 7.985, "c": 19.739}, "sites": [["Cs", "6c", 0, 0, 0.3821], ["Pa", "9d", 0.5, 0, 0.5], ["Np", "3a", 0, 0, 0], ["O", "18h", 0.1193, 0.8807, 0.9419], ["O", "18h", 0.1276, 0.8724, 0.1904]], "relaxed_in": "r²SCAN", "starting_structure": "a calculated one from the Alexandria database"}, "values": {"filled_shells": {"Cs 5p": {"electrons_per_atom": 6.0, "centre_eV": -6.97, "lower_mark_eV": -7.1, "upper_mark_eV": -6.9}, "Pa 6d": {"electrons_per_atom": 1.6, "centre_eV": -2.84, "lower_mark_eV": -3.9, "upper_mark_eV": -1.5}, "Pa 5f": {"electrons_per_atom": 1.5, "centre_eV": -1.57, "lower_mark_eV": -2.8, "upper_mark_eV": -0.4}, "Np 6d": {"electrons_per_atom": 1.7, "centre_eV": -3.41, "lower_mark_eV": -4.1, "upper_mark_eV": -2.4}, "Np 5f": {"electrons_per_atom": 3.5, "centre_eV": -2.24, "lower_mark_eV": -3.1, "upper_mark_eV": -0.8}, "O 2p": {"electrons_per_atom": 4.6, "centre_eV": -1.95, "lower_mark_eV": -3.5, "upper_mark_eV": -0.5}}, "shares_within_0.3_eV_of_the_valence_band_top_percent": {"O 2p": 81, "Pa 5f": 10, "Np 5f": 2, "Pa 6d": 1, "the rest": 7}, "shares_within_0.3_eV_of_the_conduction_band_bottom_percent": {"Np 5f": 99}, "shares_of_the_highest_filled_state_percent": {"O 2p": 71, "Pa 5f": 19, "the rest": 10}, "shares_of_the_lowest_empty_state_percent": {"Np 5f": 99}}, "ground_state": {"method": "r²SCAN", "program": "our DFT code", "energy_above_hull_meV_per_atom": 27, "magnetic_order": "none"}, "notes_on_the_results": {"notes": ["The highest energy at which Cs 5p holds most of the states is −6.84 eV, and the next band begins 2.45 eV above that."]}, "run_times": {"this_property": ["Our DFT code, r²SCAN single point with density of states (18 atoms, 4×4×4 k-mesh, 9×9×9 k-mesh for the density of states): 16 s on 16 vCPUs (AMD EPYC)."]}}